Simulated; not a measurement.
{"formula": "Y(OH)2Cl", "space_group": "P2_1/m", "property": "relaxed structure and formation energy", "method": {"name": "r²SCAN+rVV10", "program": "dft", "known_error": "On layered crystals in our tests, it missed measured formation enthalpies by 0.08 eV per atom and volumes by 1.9% on average. Its competing phases and elements may have used any of our builds. Put on one zero, their energies agreed within 0.13 meV per atom in nine of ten, but about one magnetic run in fifty ended in another state."}, "notes": ["The hull is built from a list of measured and predicted phases of these elements, in the same method. Most of those were relaxed by a learned potential and then loosely by DFT, which in a few left the potential's cell as it was.", "In our tests the cohesive energies of 22 transition metals missed by 0.4 eV per atom on average, and a compound carries its elements' errors in proportion.", "The formation energy leaves out zero-point energy, which matters with so much hydrogen.", "A label such as O1 counts that element's sites, in the structure's order.", "The gap in r²SCAN+rVV10 is typically 20 to 30% too narrow, by our tests."], "structure": {"cell": {"a": 6.14, "b": 3.624, "c": 6.593, "beta": 107.74}, "sites": [["Y", "2e", 0.2106, 0.25, 0.3842], ["O", "2e", 0.0527, 0.25, 0.6623], ["O", "2e", 0.6033, 0.25, 0.4101], ["H", "2e", 0.1551, 0.25, 0.8067], ["H", "2e", 0.622, 0.25, 0.2695], ["Cl", "2e", 0.7339, 0.25, 0.9317]], "relaxed_in": "r²SCAN+rVV10", "before_relaxation": {"source": "a calculated one, made by putting other elements into a structure from the Materials Project or the Crystallography Open Database and relaxing it with the learned potential PET-OMat", "space_group": "P2_1/m", "cell": {"a": 6.356, "b": 3.593, "c": 6.638, "beta": 103.8}, "sites": [["Y", "2e", 0.2231, 0.25, 0.394], ["O", "2e", 0.0384, 0.25, 0.6595], ["O", "2e", 0.6055, 0.25, 0.4051], ["H", "2e", 0.1211, 0.25, 0.8045], ["H", "2e", 0.6283, 0.25, 0.2641], ["Cl", "2e", 0.7267, 0.25, 0.9252]]}}, "values": {"formation_energy_eV_per_atom": -2.363, "energy_above_hull_meV_per_atom": 0, "cohesive_energy_eV_per_atom": 5.03, "band_gap_eV": 5.19, "gap_is_direct": true, "least_direct_gap_eV": 5.19, "density_g_per_cm3": 3.76, "volume_Å3_per_atom": 11.64, "magnetic_order": "none", "dimensions_of_bonding": 2, "is_polar": false, "nearest_neighbours_Å": {"O–H": 0.97, "Y–O": 2.32, "H–Cl": 2.45}, "neighbours": {"Y": "6 O at 2.32 to 2.39 Å and 2 Cl at 2.86 Å [1 more Cl at 3.48 Å]", "O1": "1 H at 0.97 Å and 3 Y (1 at 2.32 and 2 at 2.39 Å)", "O2": "1 H at 0.97 Å and 3 Y (2 at 2.34 and 1 at 2.36 Å)", "H1": "1 O at 0.97 Å, facing 2 Cl at 2.45 Å (O–H···Cl 131°)", "H2": "1 O at 0.97 Å, facing 1 Cl at 2.52 Å (O–H···Cl 171°)", "Cl": "3 H (2 at 2.45 and 1 at 2.52 Å) (bonded to other atoms) and 2 Y at 2.86 Å (Y–Cl–Y 79°)"}, "shortest_distances_of_other_pairs_Å": {"Y–Y": 3.62}, "lowest_mixture_of_other_formulas": [{"formula": "YCl3·6H2O", "space_group": "P2/c", "share_of_atoms": 0.407, "formation_energy_eV_per_atom": -1.42, "structure_is_from": "the Materials Project"}, {"formula": "YOCl", "space_group": "P4/nmm", "share_of_atoms": 0.333, "formation_energy_eV_per_atom": -3.51, "structure_is_from": "the Materials Project"}, {"formula": "Y(OH)3", "space_group": "P6_3/m", "share_of_atoms": 0.259, "formation_energy_eV_per_atom": -2.151, "structure_is_from": "the Materials Project"}], "energy_above_that_mixture_meV_per_atom": -57}, "notes_on_the_results": {"notes": ["DFT reaches this structure both by itself and after a learned potential has taken the relaxation's first steps. No distortion of lower symmetry was looked for, except any that an order of spins or orbitals brings, so the crystal may be unstable against one.", "Through its 6 O and 2 Cl, Y shares faces with 2 Y, and edges with 4 Y.", "The strongest bonds, judged by their lengths, form layers, and the shortest contact between those is H–Cl at 2.45 Å. Between atoms other than H it is O–Cl at 3.17 Å.", "The formation energy is relative to hcp Y (ferromagnetic in r²SCAN+rVV10, unlike the real metal; the moments lower that metal by about 40 meV per Y atom), O₂ molecules, H₂ molecules and Cl₂ molecules.", "Another structure of this formula, one built by analogy with a form of TmO₂H₂Cl, in space group Pnma, lies 1 meV per atom below the crystal, which counts as a tie, and has nearly the same volume.", "The relaxed crystal is itself among the listed phases, one built by analogy with a form of TbO₂H₂Cl.", "No moments survive from a start with parallel spins.", "The band gap is direct, at Γ."]}, "run_times": {"relaxation_and_ground_state": ["r²SCAN+rVV10 single point, 2 runs (12 atoms, 60 k-points, spin-polarised): 6 s each on 4 vCPUs (Intel Xeon 6975P-C).", "r²SCAN+rVV10 relaxation, 4 runs (12 atoms): from 6 s (36 k-points, 6 steps) to 13 s (48 k-points, 7 steps) on 4 vCPUs, summing to 40 s.", "r²SCAN+rVV10 single point with band energies, 2 runs (12 atoms, 72 k-points): 6 s (bands at 5 k-points) and 8 s (bands at 137 k-points) on 4 vCPUs (Intel Xeon 6975P-C).", "Together these used 4.4 vCPU-minutes."]}}